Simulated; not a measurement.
{"formula": "Cu3N", "space_group": "Pm-3m", "property": "the electronic and static permittivities, Born charges and optical vibrations at Γ", "method": {"name": "the dielectric response, starting from the crystal as relaxed in revPBE+D3", "program": "our DFT code", "as_run": ["Our DFT code calculated the response to a field and the vibrations at Γ by perturbation theory in revPBE+D3, for the relaxed crystal. The k-mesh may be coarse for the vibrations. It wasn't refined further, since a small error in their forces would change the static permittivity by under 4%."], "in_general": "Perturbation theory gives the electronic permittivity and, except in most magnets, the Born charges. Where it can't take the ground state's functional, another stands in. Harmonic vibrations give the ions' part. Against measurements, r²SCAN's electronic permittivity was typically 5% off (HSE06's 2%), at worst 31% high or 66% low, and the top frequency 3%. Across 120 crystals, r²SCAN's static permittivity was typically 4% off below 20, and 21% above. Our DFT code gives the electrons' response and force constants. A repeat uses VASP. Our own scripts take slopes where runs give only forces or Berry phases, impose symmetry and sum rules, find the modes, and apply Gonze and Lee's formulas.", "caveats": ["In our tests r²SCAN's ε∞ was 7% above measurement in GaAs, but 29% in Cu₂O, whose band edge has d states."]}, "notes": ["Our DFT code calculated the response to a field and the vibrations at Γ by perturbation theory in revPBE+D3, for the relaxed crystal. The k-mesh may be coarse for the vibrations. It wasn't refined further, since a small error in their forces would change the static permittivity by under 4%."], "caution": "Some of these results are doubtful; see the notes after them.", "values": {"electronic_permittivity": null, "static_permittivity": null, "refractive_index": null, "birefringence": null, "lowest_optical_vibration_at_Γ_in_cm⁻¹": null, "highest_vibration_at_Γ_without_the_longitudinal_shift_in_cm⁻¹": null, "highest_vibration_at_Γ_with_the_longitudinal_shift_in_cm⁻¹": null}, "structure": {"cell": {"a": 3.768}, "sites": [["Cu", "3c", 0, 0.5, 0.5], ["N", "1b", 0.5, 0.5, 0.5]], "relaxed_in": "revPBE+D3", "starting_structure": "a measured one from the Crystallography Open Database"}, "notes_on_the_results": {"notes": ["This tool's values are printed only as calculated, and are too unsure to count as results. In revPBE+D3 the gap is only 0.07 eV, which is under the limit that we set for relying on the response to a field.", "Electronic permittivity ε∞, with the ions held: 15.05. Well below the gap and above the vibrations, the mean gives a refractive index of 3.880. In revPBE+D3, whose gaps are usually too narrow, the least direct gap is only 0.61 eV, so the index and the figures that follow from it may be too large. In our tests r²SCAN's ε∞ was 7% above measurement in GaAs, but 29% in Cu₂O, whose band edge has d states.", "Born charges in e, as means over directions: Cu +0.48 (principal values −0.02, −0.02 and +1.49), N −1.45.", "Static permittivity, with the ions free and the cell held: 15.4. Of the 0.36 that the ions add to the mean, 0.36 comes from the vibration at 687 cm⁻¹ (kinetic energy 80% N and 20% Cu). The polar vibrations' mean frequency, weighted by what each adds and taken over inverse squares, is 687 cm⁻¹. That leaves out those under 687 cm⁻¹, which together add under 0.01.", "Optical vibrations at Γ, without the longitudinal shift, in cm⁻¹: 84 (×3), 149* (×3), 687* (×3). Those marked * are infrared-active. The lowest one's kinetic energy is 100% Cu, and the highest one's 80% N and 20% Cu. With the field that a long polar wave brings, the highest frequency in any direction is 695 cm⁻¹."], "on_the_method": {"caveats": ["This tool's values are printed only as calculated, and are too unsure to count as results.", "In revPBE+D3, whose gaps are usually too narrow, the least direct gap is only 0.61 eV, so the index and the figures that follow from it may be too large."]}}, "run_times": {"this_calculation": ["Our DFT code, revPBE+D3 DFPT Γ-point phonons, permittivity and Born charges with their ground state (4 atoms, 686 k-points, 686-point k-mesh for the density and further k-points of its own for the field's response): 18 s on 4 vCPUs (AMD EPYC)."]}}